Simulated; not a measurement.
{"formula": "TiS2", "space_group": "R-3m", "property": "Bader charges", "method": {"name": "r²SCAN+rVV10, with Bader's analysis of the density", "program": "our DFT code", "known_error": "In our tests on over 100 crystals, our DFT code's and VASP's mean charges of an element differed by 0.01 e in the median, and by about 0.3 e at most, in perchlorates, where our DFT code's match a calculation with all the electrons."}, "notes": ["A Bader charge is not an oxidation state: in a salt it's usually smaller, and in an alloy it also counts how the atoms share the space.", "Our own script averages the atoms' charges, and gives any maximum of the density on a bond between two like atoms of a non-metal or metalloid to those atoms.", "The remaining notes are on the crystal's structure and ground state.", "A crystal with this formula and space group has been made, but this one began from another, predicted structure, and needn't have the same arrangement of atoms."], "caution": "The crystal's structure or ground state is in some doubt; see the notes after the results.", "values": {"mean_charges_e": {"Ti": 1.86, "S": -0.93}, "mean_basin_volumes_Å3": {"Ti": 8.6, "S": 25.6}}, "structure": {"cell": {"a": 3.411, "c": 17.816}, "sites": [["Ti", "3a", 0, 0, 0], ["S", "6c", 0, 0, 0.2544]], "relaxed_in": "r²SCAN+rVV10", "starting_structure": "a calculated one from the Open Quantum Materials Database"}, "ground_state": {"method": "r²SCAN+rVV10", "program": "our DFT code", "energy_above_hull_meV_per_atom": 10, "magnetic_order": "none"}, "notes_on_the_results": {"notes": ["The remaining notes are on the crystal's structure and ground state.", "The crystal lies 10 meV per atom above another structure of this formula, one from the Materials Project in space group P-3m1.", "In r²SCAN+rVV10, a gap as narrow as this crystal's is often half the real one, or less."]}, "run_times": {"this_property": ["Our DFT code, r²SCAN+rVV10 single point with Bader charges (3 atoms, 4,000 k-points): 13 s on 4 vCPUs (AMD EPYC)."]}}